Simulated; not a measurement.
{"formula": "Cs3Sn2(SO4)2Cl3", "space_group": "C2/m", "property": "electric field gradients and quadrupole couplings", "method": {"name": "r²SCAN", "program": "dft", "known_error": "In our tests on 74 crystals, 83 quadrupole couplings of various elements lay typically 10% from the measured ones, and within 25% four times in five, though small ones can be far off."}, "notes": ["The gradients are for atoms at rest. Vzz is the tensor's principal value of largest size. A coupling is the size of eQVzz/h, for the isotope's tabulated quadrupole moment Q (Stone, IAEA, INDC(NDS)-0833, 2021). A site's number counts its element's sites in the structure's order.", "Spin–orbit coupling is left out, which can move the gradients at and beside Sn. In our tests it moved some heavy elements' by next to nothing, and Bi's in Bi₂Se₃ by over half.", "The remaining notes are on the crystal's structure and ground state.", "The gap in r²SCAN is typically 20 to 30% too narrow, by our tests."], "caution": "Some of these results are doubtful; see the notes after them.", "structure": {"cell": {"a": 22.462, "b": 5.24, "c": 7.326, "beta": 97}, "sites": [["Cs", "2a", 0, 0, 0], ["Cs", "4i", 0.2043, 0, 0.2422], ["Sn", "4i", 0.4171, 0, 0.4105], ["S", "4i", 0.1674, 0, 0.7339], ["Cl", "2c", 0, 0, 0.5], ["Cl", "4i", 0.4109, 0, 0.7512], ["O", "4i", 0.1219, 0, 0.8599], ["O", "4i", 0.2287, 0, 0.8274], ["O", "8j", 0.16, 0.2305, 0.6091]], "relaxed_in": "r²SCAN", "starting_structure": "a calculated one from the Open Quantum Materials Database"}, "values": {"sites": {"Cs1": {"Vzz_1e21_V_per_m2": 6.95, "asymmetry": 0.93, "isotope": "133Cs", "quadrupole_coupling_size_MHz": 0.576, "highest_NQR_line_MHz": 0.112}, "Cs2": {"Vzz_1e21_V_per_m2": 4.13, "asymmetry": 0.41, "isotope": "133Cs", "quadrupole_coupling_size_MHz": 0.342, "highest_NQR_line_MHz": 0.072}, "Sn": {"Vzz_1e21_V_per_m2": -18.5, "asymmetry": 0.17}, "S": {"Vzz_1e21_V_per_m2": -3.01, "asymmetry": 0.69, "isotope": "33S", "quadrupole_coupling_size_MHz": 5.06, "highest_NQR_line_MHz": 2.72}, "Cl1": {"Vzz_1e21_V_per_m2": -4.54, "asymmetry": 0.67, "Vzz_axis": "at 87° to its shortest bond (to Sn)", "isotope": "35Cl", "quadrupole_coupling_size_MHz": 8.97, "highest_NQR_line_MHz": 4.81}, "Cl2": {"Vzz_1e21_V_per_m2": 12.0, "asymmetry": 0.01, "Vzz_axis": "along c (towards a neighbouring Sn)", "isotope": "35Cl", "quadrupole_coupling_size_MHz": 23.8, "highest_NQR_line_MHz": 11.9}, "O1": {"Vzz_1e21_V_per_m2": 12.8, "asymmetry": 0.06, "isotope": "17O", "quadrupole_coupling_size_MHz": 7.9, "highest_NQR_line_MHz": 2.37}, "O2": {"Vzz_1e21_V_per_m2": 12.8, "asymmetry": 0.02, "isotope": "17O", "quadrupole_coupling_size_MHz": 7.93, "highest_NQR_line_MHz": 2.38}, "O3": {"Vzz_1e21_V_per_m2": 13.8, "asymmetry": 0.28, "isotope": "17O", "quadrupole_coupling_size_MHz": 8.55, "highest_NQR_line_MHz": 2.53}}}, "ground_state": {"method": "r²SCAN", "program": "dft", "energy_above_hull_meV_per_atom": 46, "magnetic_order": "none"}, "notes_on_the_results": {"notes": ["By Löwdin's projections, Cl1's p orbital along the axis of Vzz holds 1.89 electrons, and the two across it 1.82 each on average; Cl2's p orbital along the axis of Vzz holds 1.66 electrons, and the two across it 1.88 each on average. These counts move charge from anions to cations, so they compare only between sites with like neighbours, and to about 0.03 electron. In our tests such counts followed large changes of a gradient, but not always those of about 10%.", "Where the asymmetry is near 1, Vzz's sign and axis say little."]}, "run_times": {"this_property": ["r²SCAN single point with electric field gradients (18 atoms, 135 k-points): 26 s on 16 vCPUs (Intel Xeon).", "r²SCAN single point (18 atoms, 135 k-points): 32 s on 16 vCPUs (Intel Xeon).", "Together these used 15 vCPU-minutes."]}}